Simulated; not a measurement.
{"formula": "U3Ga5", "space_group": "Cmcm", "property": "magnetic ground state among collinear orders", "method": {"name": "r²SCAN", "program": "dft", "known_error": "On compounds of Ce, Yb and the actinides in our tests, it told rightly whether a magnet has a net moment or is an antiferromagnet in 29 of 41, and gave moments to 30 of 43 that have no magnetic order. Its competing phases and elements may have used any of our builds. Put on one zero, their energies agreed within 0.13 meV per atom in nine of ten, but about one magnetic run in fifty ended in another state."}, "notes": ["The moments are spins alone, and a site's is that within a sphere whose radius is about 0.4 of its atom's shortest bond.", "A label such as U1 counts that element's sites, in the structure's order.", "The values with spin–orbit coupling rest on a further run, with no atom moved and the spins started along c. All the others leave it out. A small change in an actinide's spin doesn't show that the coupling matters little.", "A partly filled 5f shell has several states in r²SCAN, and a calculation can end in one that is up to 0.1 eV per atom above the lowest, with another gap and another ranking of the magnetic orders. In our tests, r²SCAN's volumes for metals with moments on uranium ran from 4% too small to 7% too large.", "The moments on uranium are the spins alone, without the orbital moment, which opposes the spin and is usually as large or larger. The real moments on uranium, and their order, may be quite different, and in many such metals they vanish.", "The fillings of the 5f orbitals in these states weren't compared, so some of the difference between them may not be a coupling of the spins.", "DFT can miss strong correlation in the 5f bands of uranium, so the real states at the Fermi level may be quite different.", "r²SCAN can give a metal moments that are too large, or that the real one lacks, and can choose the wrong order."], "caution": "Some of these results are doubtful; see the notes after them.", "values": {"magnetic_order": "antiferromagnetic", "kind_of_order_is_decided_in_this_method": true, "net_moment_μB_per_formula_unit": 0.0, "site_moments_μB": {"U1": [2.47, -2.47], "U2": [2.4, -2.4]}, "with_spin_orbit": {"sizes_of_spin_moments_μB": {"U": 2.26}}, "without_it_on_the_same_k_points": {"sizes_of_spin_moments_μB": {"U": 2.43}}, "list_of_orders": [{"order": "the ground state's order (spins opposed in none of the U1–U2 pairs at 3.66 Å, all of the U2–U2 pairs at 3.96 Å and none at 4.12 Å)", "energy_meV_per_magnetic_atom": -61}, {"order": "spins opposed in none of the U1–U2 pairs at 3.66 Å, half of the U2–U2 pairs at 3.96 Å and all at 4.12 Å", "energy_meV_per_magnetic_atom": -40}, {"order": "spins opposed in half of the U1–U2 pairs at 3.66 Å, all of the U2–U2 pairs at 3.96 Å and all at 4.12 Å", "energy_meV_per_magnetic_atom": -34}, {"order": "parallel spins", "energy_meV_per_magnetic_atom": 0}, {"order": "spins opposed in all of the U1–U2 pairs at 3.66 Å, none of the U2–U2 pairs at 3.96 Å and none at 4.12 Å", "energy_meV_per_magnetic_atom": 1.1}]}, "structure": {"cell": {"a": 9.383, "b": 7.833, "c": 9.319}, "sites": [["U", "4c", 0, 0.1131, 0.25], ["U", "8e", 0.2816, 0, 0], ["Ga", "4c", 0, 0.5103, 0.25], ["Ga", "8f", 0, 0.2168, 0.5574], ["Ga", "8g", 0.2068, 0.7699, 0.25]], "relaxed_in": "r²SCAN", "starting_structure": "a calculated one from the Materials Project"}, "ground_state": {"method": "r²SCAN", "program": "dft", "energy_above_hull_meV_per_atom": 34}, "notes_on_the_results": {"notes": ["By their coarse meshes of k-points, the list's energies can be several meV off.", "Spins are parallel out to 3.63 Å, and opposed in all of the U2–U2 pairs at 3.96 Å and in none at 4.10 Å.", "This is the lowest state found from 22 collinear starts. The list's distances and energies, per U, are from rougher runs with fewer k-points, on the structure relaxed from parallel spins. With the two compared states relaxed and with the full k-points, this state lies 65 meV per U below parallel spins. The list leaves out further states, from −33 up."]}}